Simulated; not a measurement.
{"formula": "RbAlSiO4", "space_group": "Pna2_1", "property": "refractive index and optical absorption", "method": {"name": "r²SCAN by independent particles, moved to HSE06's gap, without excitons, local fields, phonons or spin–orbit coupling", "program": "dft", "known_error": "In our tests on 54 crystals with direct gaps over 1.2 eV, it missed the refractive index measured below the gap by 3% on average, while Abbe numbers were about a quarter too high, and absorption near the edge was often only half the measured."}, "notes": ["The onsets share the error of HSE06's gap. In our tests on 19 crystals other than halides to which it gave over 6 eV, HSE06 missed the measured gap, mostly an edge of absorption, by 0.65 eV on average, and was usually too narrow.", "The remaining notes are on the crystal's structure and ground state.", "The gap in r²SCAN is typically 20 to 30% too narrow, by our tests."], "structure": {"cell": {"a": 8.756, "b": 9.209, "c": 5.324}, "sites": [["Rb", "4a", 0.0011, 0.2065, 0], ["Al", "4a", 0.1875, 0.5832, 0.0196], ["Si", "4a", 0.1934, 0.416, 0.52], ["O", "4a", 0.0097, 0.415, 0.5184], ["O", "4a", 0.2423, 0.9595, 0.743], ["O", "4a", 0.2429, 0.0337, 0.2237], ["O", "4a", 0.2476, 0.7564, 0.1024]], "relaxed_in": "r²SCAN", "starting_structure": "a calculated one from the Materials Project"}, "values": {"refractive_index_at_long_wavelengths": 1.53, "electronic_permittivity": 2.36, "refractive_index_at_589_nm": 1.54, "refractive_index_at_589_nm_by_polarisation": {"along a": 1.55, "along b": 1.54, "along c": 1.54}, "birefringence_at_long_wavelengths": 0.005, "birefringence_at_589_nm": 0.005, "abbe_number": 76, "onset_of_direct_absorption_at_1_per_μm_eV": 7.65, "onset_above_band_gap_eV": 1.4, "onset_of_direct_absorption_at_10_per_μm_eV": 8.14, "direct_absorption_at_589_nm_per_μm": 0, "efficiency_of_an_ideal_solar_cell_0.5_μm_thick_by_direct_absorption_percent": 0.0}, "measured": ["Measured: refractive index 1.53 (at 589 nm, in the basal plane).", "Measured: refractive index 1.526 (at 589 nm, along c)."], "ground_state": {"method": "r²SCAN", "program": "dft", "energy_above_hull_meV_per_atom": 0, "magnetic_order": "none"}, "notes_on_the_results": {"notes": ["Every transition is moved up by 1.06 eV, which makes the least direct gap 6.25 eV, as in HSE06. That is also its band gap.", "The transition across r²SCAN's least direct gap, at Γ, is forbidden or nearly so: its Kane energy 2|p|²/m is under 0.01 eV. The first transition at that point whose mean Kane energy is 1 eV or more lies 1.46 eV higher.", "Direct absorption that is under 1 per μm, but can still matter in a thick piece, begins at the least direct gap of 6.25 eV.", "Some polarisation reaches 1 per μm at 7.07 eV, and at 7.73 eV all of them do, a spread of 0.65 eV. By axis, it is first reached at 7.73 eV along a, 7.73 eV along b and 7.07 eV along c.", "Up to 13 eV, the mean ε₂, smoothed, has a peak of 2.8 at 10.8 eV."]}, "run_times": {"this_property": ["HSE06 single point with band energies (28 atoms, 18 k-points, bands at 7 k-points): 35 s on 16 vCPUs (AMD EPYC).", "r²SCAN single point with independent-particle optics, 2 runs (28 atoms, 54 k-points): 32 s (1 k-point for the optics, 56 empty bands) and 7.9 min (89 empty bands) on 4 vCPUs (AMD EPYC).", "Together these used 43 vCPU-minutes."]}}